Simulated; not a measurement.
{"formula": "Y2MoC2", "space_group": "P4_2/mnm", "property": "electric field gradients and quadrupole couplings", "method": {"name": "r²SCAN", "program": "dft", "known_error": "In our tests on 74 crystals, 83 quadrupole couplings of various elements lay typically 10% from the measured ones, and within 25% four times in five, though small ones can be far off."}, "notes": ["The gradients are for atoms at rest. Vzz is the tensor's principal value of largest size. A coupling is the size of eQVzz/h, for the isotope's tabulated quadrupole moment Q (Stone, IAEA, INDC(NDS)-0833, 2021). A site's number counts its element's sites in the structure's order."], "caution": "Some of these results are doubtful; see the notes after them.", "structure": {"cell": {"a": 5.736, "c": 9.888}, "sites": [["Y", "8j", 0.2008, 0.2008, 0.3433], ["Mo", "4f", 0.1759, 0.1759, 0], ["C", "4c", 0, 0.5, 0], ["C", "4e", 0, 0, 0.1547]], "relaxed_in": "r²SCAN", "starting_structure": "a guess, made by putting other elements into another crystal's structure, and relaxing or resizing it with learned potentials"}, "values": {"sites": {"Y": {"Vzz_1e21_V_per_m2": -13.6, "asymmetry": 0.05}, "Mo": {"Vzz_1e21_V_per_m2": -8.58, "asymmetry": 0.13, "Vzz_axis": "at right angles to c", "isotope": "95Mo", "quadrupole_coupling_size_MHz": 4.57, "highest_NQR_line_MHz": 1.37}, "C1": {"Vzz_1e21_V_per_m2": -3.05, "asymmetry": 0.64}, "C2": {"Vzz_1e21_V_per_m2": -0.42, "asymmetry": 0.76}}}, "ground_state": {"method": "r²SCAN", "program": "dft", "energy_above_hull_meV_per_atom": 6, "magnetic_order": "none"}, "notes_on_the_results": {"notes": ["Among the atoms of Mo, Vzz lies along 2 different directions.", "By Löwdin's projections, Mo's d orbitals hold 4.99 electrons, and dxy + dx²−y² − (dxz + dyz)/2 − dz² is +0.15, with z along the axis of Vzz. These counts move charge from anions to cations, so they compare only between sites with like neighbours, and to about 0.03 electron. A positive imbalance makes Vzz more positive, but uneven p orbitals, which aren't counted, often outweigh it.", "At Y, C1 and C2, a coarser mesh of k-points may change the gradient by up to a quarter, or by 0.04 × 10²¹ V/m² where it is small."]}, "run_times": {"this_property": ["r²SCAN single point with electric field gradients, 2 runs (20 atoms): 10 s (294 k-points) and 13 s (576 k-points) on 16 vCPUs (AMD EPYC).", "r²SCAN single point (20 atoms, 294 k-points): 14 s on 16 vCPUs (AMD EPYC).", "Together these used 9.9 vCPU-minutes."]}}